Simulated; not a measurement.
{"formula": "Pt3CuAu2", "space_group": "P-3m1", "property": "Bader charges", "method": {"name": "r²SCAN, with Bader's analysis of the density", "program": "our DFT code", "known_error": "In our tests on over 100 crystals, our DFT code's and VASP's mean charges of an element differed by 0.01 e in the median, and by about 0.3 e at most, in perchlorates, where our DFT code's match a calculation with all the electrons."}, "notes": ["Sites are numbered by element in the order of the structure's list, and are given only where an element's atoms differ by 0.05 e or more.", "A Bader charge is not an oxidation state: in a salt it's usually smaller, and in an alloy it also counts how the atoms share the space.", "Our own script averages the atoms' charges, and gives any maximum of the density on a bond between two like atoms of a non-metal or metalloid to those atoms.", "Electrons between the atoms, as in an electride, count as an atom's unless the density has a maximum there.", "The values leave out spin–orbit coupling."], "structure": {"cell": {"a": 2.793, "c": 13.706}, "sites": [["Pt", "1a", 0, 0, 0], ["Pt", "2d", "1/3", "2/3", 0.3503], ["Cu", "1b", 0, 0, 0.5], ["Au", "2d", "1/3", "2/3", 0.8255]], "relaxed_in": "r²SCAN", "starting_structure": "a calculated one from the Open Quantum Materials Database"}, "values": {"mean_charges_e": {"Pt": -0.16, "Cu": 0.39, "Au": 0.05}, "charges_of_unlike_sites_e": {"Pt1": -0.07, "Pt2": -0.21}, "mean_basin_volumes_Å3": {"Pt": 16.6, "Cu": 10.8, "Au": 16.0}}, "ground_state": {"method": "r²SCAN", "program": "our DFT code", "energy_above_hull_meV_per_atom": 48, "magnetic_order": "none"}, "run_times": {"this_property": ["Our DFT code, r²SCAN single point with Bader charges (6 atoms, 972 k-points): 20 s on 4 vCPUs (AMD EPYC)."]}}